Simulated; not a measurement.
{"material": "amorphous SiO₂/largely crystalline HfO₂ with an oxide layer of 75% Lu and 25% Ba", "family": "dipole layers between amorphous silica and largely crystalline hafnia", "design": {"dopant": "Lu", "codopant": "Ba", "share": 25}, "added_cations_1e14_per_cm2": {"Ba": 1.81, "Lu": 5.44}, "method": "Learned potentials made this structure. NEP89 quenched the two films, and PET-MAD relaxed them, and then, with every mass set to 25 u, melted the middle of the stack at 5000 K, held it at 3200 K for 4.5 ps, cooled it to 1400 K in 9 ps and then to 100 K, and relaxed it. r²SCAN at 500 eV (PAW, Γ point, dipole correction) then relaxed it for up to 12 steps, towards 0.12 eV/Å. Atoms tagged 0 stayed where the potentials put them, and those tagged 2 moved as one body. The undoped stacks' and crystalline oxides' values were calculated beforehand in the DFT code, with the same PAW files. A threshold shift is the vacuum step of a blank, which is the same stack with a layer of HfO₂, less this stack's.", "check_against_measurements": "This method missed its check: for six elements, differences between mean shifts were 0.32 V off, where 0.25 was allowed and predicting no change gives 0.44. That supports a large change's direction, and not its size. The other quantities are unchecked. No measured shift was compared for Ba. No measured shift was compared for Lu.", "limits": "There is no silicon channel, gate metal or fixed charge, and the layer was put at the interface by hand. The potentials have no explicit long-range electrostatics. PET-MAD's energies favour large dipoles more than r²SCAN's do, so it probably exaggerates differences between layers. The slab's free faces can set its gap. The melt's height is fixed by an assumed volume for each oxide, which the added thickness mostly repeats.", "note": "This is one small glass. Its step scatters from glass to glass by 0.6 to 1.2 V, depending on the layer, so only the mean of many is a prediction. A state's shares are as the DFT code divides it among the atoms, and another division would give other shares.", "zero_of_the_shifts": "The blank only adds HfO₂ to HfO₂, which should shift nothing, yet its vacuum step lies 0.26 ± 0.05 V from that of the stack with no layer, for an unknown cause. So the zero of these shifts is unsure by about that much, and those from the blank were mostly more negative than the measured ones.", "threshold_shift_of_all_cells_V": {"mean": -0.548, "standard_error": 0.073, "cells": 128, "mean_from_the_stack_with_no_layer": -0.284}, "r2SCAN": {"vacuum_step_hafnia_less_silica_eV": -1.793, "slab_gap_eV": 3.647, "highest_filled_state_shares": {"Si": 0.01, "O": 0.84, "Hf": 0.02, "Lu": 0.13, "Ba": 0.0}, "lowest_empty_state_shares": {"Si": 0.0, "O": 0.39, "Hf": 0.61, "Lu": 0.0, "Ba": 0.0}, "threshold_shift_V": -0.228, "largest_force_left_eV_per_angstrom": 0.754, "dopants": {"Ba": {"effective_coordination_number": 6.86, "oxygen_bond_angstrom": 2.823, "share_of_its_oxygens_on_Si": 0.85, "share_of_its_oxygens_on_Hf": 0.31}, "Lu": {"effective_coordination_number": 5.21, "oxygen_bond_angstrom": 2.207, "share_of_its_oxygens_on_Si": 0.43, "share_of_its_oxygens_on_Hf": 0.57}}, "Si_O_Si_bridges": 40, "oxygens_on_one_Si": 16, "O_O_bonds": 0}, "structure_from_the_learned_potentials": {"cell_angstrom": [10.5, 10.5, 29.0], "elements": "Si O O Si O O Si O O O O O O O O O O O Si Si O Si O O O O Si Si O O Si O O Si Si O Si O Si Si O O O O Si Si O O O O O O O Si Si O O O Si Si Si O O Si O O O Si O O O Si O Hf Hf O Hf O O O Hf O O Hf O O O O O O Hf Hf Hf O O O O Hf O Hf Hf O O Hf Hf O O Hf O Hf Hf O Hf O Hf O Hf O O O O O Hf O O Hf O O O Hf O O O O O O O O O O O Hf O Hf O O Lu Ba O O O Lu O Lu Lu Ba O Lu O O Lu O O", "tags": "1101100101110010011011110110010001000101000001111001001000110110100010101112221221122122211212112222111212211222211211112211221211212112212211121111111111111111111", "positions_angstrom": [[5.119, 9.441, 11.054], [3.373, 6.582, 9.91], [6.627, 9.704, 5.432], [6.393, 0.159, 13.626], [6.658, 5.855, 12.222], [6.718, 4.893, 7.626], [4.509, 2.993, 8.339], [5.873, 2.95, 9.208], [7.6, 8.615, 7.724], [10.399, 3.183, 10.772], [4.04, 5.708, 12.376], [6.415, 9.2, 10.12], [5.556, 5.339, 5.289], [1.045, 4.351, 5.95], [4.044, 9.959, 9.958], [8.348, 3.036, 8.289], [1.243, 9.675, 5.563], [7.636, 4.537, 10.262], [10.294, 5.284, 15.478], [0.204, 8.68, 6.34], [4.44, 8.142, 11.734], [7.837, 8.692, 15.152], [2.702, 10.368, 12.396], [3.351, 3.868, 16.262], [4.457, 6.346, 7.408], [5.579, 10.458, 12.213], [3.351, 6.954, 11.522], [7.862, 9.688, 6.509], [9.864, 2.401, 6.252], [1.793, 1.537, 10.494], [4.021, 10.445, 8.449], [7.293, 3.114, 5.841], [2.915, 6.08, 5.316], [0.509, 2.243, 9.649], [3.371, 5.82, 8.471], [4.822, 3.277, 6.76], [7.117, 3.914, 8.87], [9.014, 9.247, 9.855], [1.555, 5.878, 6.205], [7.837, 5.943, 11.085], [3.652, 4.265, 8.889], [3.831, 10.454, 5.328], [1.917, 5.953, 7.786], [3.85, 1.557, 8.538], [6.113, 4.17, 6.287], [1.474, 0.202, 11.463], [7.646, 7.014, 9.896], [0.498, 4.717, 14.103], [5.315, 0.887, 14.61], [1.891, 1.73, 6.181], [5.171, 9.845, 7.467], [10.277, 0.892, 9.038], [8.015, 0.734, 6.998], [0.844, 2.901, 6.686], [5.441, 5.139, 13.021], [9.223, 9.119, 5.831], [2.683, 10.059, 7.613], [0.941, 3.118, 8.299], [10.428, 9.783, 9.279], [7.658, 8.534, 9.359], [2.395, 0.167, 6.126], [1.879, 7.057, 12.144], [5.263, 3.539, 12.938], [8.362, 2.306, 6.818], [1.057, 9.519, 10.404], [4.749, 7.971, 5.41], [0.517, 7.113, 5.948], [4.431, 6.442, 5.794], [9.208, 6.046, 11.9], [0.293, 8.938, 7.946], [7.853, 0.828, 13.466], [5.069, 9.499, 5.868], [10.151, 0.329, 20.054], [6.031, 2.16, 19.576], [8.896, 10.445, 18.002], [3.651, 9.158, 21.892], [4.769, 7.41, 22.18], [6.134, 0.407, 23.653], [5.312, 5.539, 17.708], [3.65, 5.664, 21.892], [4.766, 0.409, 22.178], [0.374, 6.81, 15.524], [4.661, 2.13, 18.096], [7.432, 9.153, 23.281], [3.651, 2.161, 21.89], [8.05, 8.875, 18.906], [8.902, 5.656, 21.892], [6.178, 2.153, 21.694], [8.576, 0.403, 23.703], [0.236, 7.349, 19.998], [6.27, 9.297, 19.521], [2.184, 9.157, 23.285], [1.063, 5.5, 19.619], [3.327, 3.911, 23.704], [2.203, 3.863, 19.938], [10.257, 1.807, 14.932], [8.576, 3.902, 23.702], [4.766, 3.912, 22.178], [8.581, 7.405, 23.709], [7.429, 2.152, 23.279], [9.828, 0.117, 14.092], [6.55, 9.177, 14.284], [2.557, 5.89, 18.322], [2.181, 2.159, 23.28], [6.991, 5.548, 16.187], [0.885, 3.91, 23.654], [8.903, 9.153, 21.892], [1.003, 9.238, 19.588], [8.701, 5.337, 15.103], [10.02, 7.405, 22.184], [10.016, 3.904, 22.179], [0.932, 9.148, 21.701], [7.431, 5.654, 23.281], [2.888, 2.118, 14.263], [3.538, 0.338, 18.172], [3.333, 7.412, 23.711], [0.853, 2.136, 19.531], [7.942, 5.676, 18.151], [7.441, 3.623, 19.565], [2.173, 0.503, 19.664], [6.18, 9.151, 21.697], [6.139, 7.405, 23.654], [3.493, 3.979, 18.244], [8.48, 9.967, 16.037], [6.135, 3.908, 23.652], [2.181, 5.66, 23.284], [2.569, 8.764, 18.416], [0.928, 2.153, 21.696], [4.946, 4.043, 19.953], [8.767, 3.711, 17.99], [6.179, 5.655, 21.696], [0.108, 9.429, 17.816], [0.929, 5.653, 21.698], [9.771, 1.92, 18.092], [10.157, 4.008, 19.823], [3.327, 0.411, 23.703], [8.9, 2.152, 21.888], [10.48, 4.424, 16.864], [0.89, 7.404, 23.66], [0.885, 0.409, 23.654], [2.62, 0.447, 16.438], [6.389, 5.515, 19.451], [5.452, 7.378, 19.838], [10.017, 0.404, 22.179], [0.11, 0.544, 12.316], [7.28, 7.52, 16.085], [1.369, 8.54, 16.293], [8.906, 3.288, 12.848], [5.065, 9.435, 17.929], [7.244, 0.777, 18.898], [1.028, 9.634, 14.578], [3.252, 10.327, 14.417], [3.374, 8.285, 15.747], [4.755, 2.924, 14.938], [0.064, 6.998, 13.23], [2.319, 3.582, 12.174], [2.031, 2.466, 17.968], [4.098, 7.497, 17.545], [7.327, 3.541, 16.654], [5.643, 5.3, 14.658], [1.553, 2.493, 15.877], [4.966, 0.4, 20.113], [9.06, 8.486, 14.061]]}, "structure_after_r2SCAN": {"cell_angstrom": [10.5, 10.5, 29.0], "elements": "Si O O Si O O Si O O O O O O O O O O O Si Si O Si O O O O Si Si O O Si O O Si Si O Si O Si Si O O O O Si Si O O O O O O O Si Si O O O Si Si Si O O Si O O O Si O O O Si O Hf Hf O Hf O O O Hf O O Hf O O O O O O Hf Hf Hf O O O O Hf O Hf Hf O O Hf Hf O O Hf O Hf Hf O Hf O Hf O Hf O O O O O Hf O O Hf O O O Hf O O O O O O O O O O O Hf O Hf O O Lu Ba O O O Lu O Lu Lu Ba O Lu O O Lu O O", "tags": "1101100101110010011011110110010001000101000001111001001000110110100010101112221221122122211212112222111212211222211211112211221211212112212211121111111111111111111", "positions_angstrom": [[5.088, 9.374, 11.0], [3.484, 6.667, 9.832], [6.627, 9.704, 5.432], [6.46, 0.193, 13.323], [6.896, 5.989, 12.168], [6.718, 4.893, 7.626], [4.509, 2.993, 8.339], [5.868, 2.961, 9.217], [7.6, 8.615, 7.724], [10.414, 3.161, 10.73], [4.324, 5.498, 12.045], [6.419, 9.071, 10.156], [5.556, 5.339, 5.289], [1.045, 4.351, 5.95], [4.016, 9.841, 9.903], [8.348, 3.036, 8.289], [1.243, 9.675, 5.563], [7.68, 4.532, 10.246], [10.459, 5.18, 15.318], [0.204, 8.68, 6.34], [4.462, 8.108, 11.794], [7.647, 8.623, 14.766], [2.71, 10.272, 12.258], [3.297, 3.921, 15.762], [4.457, 6.346, 7.408], [5.425, 10.572, 12.048], [3.52, 6.821, 11.456], [7.862, 9.688, 6.509], [9.864, 2.401, 6.252], [1.853, 1.536, 10.402], [4.021, 10.445, 8.449], [7.293, 3.114, 5.841], [2.915, 6.08, 5.316], [0.535, 2.229, 9.616], [3.371, 5.82, 8.471], [4.822, 3.277, 6.76], [7.117, 3.914, 8.87], [8.976, 9.336, 9.843], [1.555, 5.878, 6.205], [8.043, 5.946, 10.998], [3.652, 4.265, 8.889], [3.831, 10.454, 5.328], [1.917, 5.953, 7.786], [3.85, 1.557, 8.538], [6.113, 4.17, 6.287], [1.498, 0.233, 11.382], [7.845, 6.987, 9.79], [0.648, 4.033, 14.377], [5.612, 0.952, 14.468], [1.891, 1.73, 6.181], [5.171, 9.845, 7.467], [10.303, 0.893, 8.99], [8.015, 0.734, 6.998], [0.844, 2.901, 6.686], [5.716, 5.074, 12.796], [9.223, 9.119, 5.831], [2.683, 10.059, 7.613], [0.941, 3.118, 8.299], [10.411, 9.793, 9.26], [7.684, 8.517, 9.342], [2.395, 0.167, 6.126], [2.054, 6.706, 12.07], [5.896, 3.478, 12.799], [8.362, 2.306, 6.818], [1.007, 9.495, 10.412], [4.749, 7.971, 5.41], [0.517, 7.113, 5.948], [4.431, 6.442, 5.794], [9.446, 6.005, 11.75], [0.293, 8.938, 7.946], [7.94, 0.696, 13.004], [5.069, 9.499, 5.868], [10.096, 0.261, 19.435], [5.976, 2.125, 18.948], [8.914, 10.454, 17.462], [3.575, 9.118, 21.28], [4.693, 7.37, 21.569], [6.058, 0.367, 23.041], [5.289, 5.437, 17.216], [3.574, 5.623, 21.28], [4.69, 0.368, 21.566], [0.611, 6.634, 15.017], [4.71, 2.112, 17.374], [7.356, 9.112, 22.669], [3.575, 2.121, 21.278], [8.047, 8.881, 18.328], [8.826, 5.616, 21.28], [6.102, 2.113, 21.082], [8.5, 0.362, 23.091], [0.159, 7.311, 19.369], [6.263, 9.305, 18.913], [2.108, 9.117, 22.673], [0.908, 5.477, 18.859], [3.251, 3.87, 23.092], [2.058, 3.837, 19.229], [10.284, 1.374, 14.914], [8.5, 3.861, 23.09], [4.69, 3.871, 21.566], [8.505, 7.364, 23.097], [7.353, 2.112, 22.667], [9.764, -0.064, 13.796], [6.402, 9.144, 13.856], [2.587, 5.929, 17.823], [2.105, 2.119, 22.668], [7.057, 5.512, 15.83], [0.809, 3.869, 23.042], [8.827, 9.112, 21.28], [0.967, 9.173, 18.987], [8.866, 5.25, 14.951], [9.944, 7.364, 21.572], [9.94, 3.864, 21.567], [0.856, 9.107, 21.089], [7.356, 5.613, 22.669], [3.212, 2.034, 13.889], [3.481, 0.328, 17.646], [3.257, 7.371, 23.099], [0.85, 2.085, 18.95], [7.903, 5.679, 17.764], [7.365, 3.601, 19.124], [2.124, 0.425, 19.15], [6.104, 9.11, 21.085], [6.063, 7.364, 23.043], [3.463, 3.994, 17.694], [8.307, 9.919, 15.573], [6.059, 3.867, 23.041], [2.105, 5.619, 22.672], [2.598, 8.734, 17.876], [0.852, 2.112, 21.084], [4.856, 3.965, 19.388], [8.726, 3.694, 17.658], [6.103, 5.614, 21.084], [0.108, 9.392, 17.192], [0.853, 5.613, 21.087], [9.777, 1.959, 17.574], [10.054, 3.906, 19.393], [3.251, 0.37, 23.091], [8.825, 2.112, 21.277], [10.516, 4.816, 16.97], [0.814, 7.364, 23.048], [0.81, 0.369, 23.042], [2.577, 0.172, 15.855], [6.314, 5.483, 18.962], [5.411, 7.375, 19.22], [9.941, 0.363, 21.567], [0.159, 0.716, 12.182], [7.066, 7.506, 15.742], [1.518, 8.521, 15.761], [8.858, 3.194, 12.727], [5.072, 9.456, 17.334], [7.25, 0.771, 18.364], [0.818, 9.137, 13.896], [3.718, 10.228, 14.059], [3.51, 8.198, 15.2], [4.982, 2.961, 14.786], [0.199, 7.287, 12.961], [2.237, 3.722, 12.042], [2.159, 2.232, 17.416], [4.192, 7.453, 17.031], [7.267, 3.472, 16.276], [5.622, 5.305, 14.416], [1.681, 2.307, 15.316], [4.882, 0.406, 19.48], [8.85, 8.344, 13.706]]}, "run_times": ["melt and quench of 2 cells with the learned potential PET-MAD, 64 runs (163 atoms): 1,997 to 6,034 s each on 4 vCPUs (AMD EPYC, Intel Xeon).", "r²SCAN relaxation, 128 runs (163 atoms): 150 to 2,032 s each on 16 vCPUs (AMD EPYC, Intel Xeon).", "HSE06 single point, 4 runs (163 atoms): 460 to 1,134 s each on 16 vCPUs (AMD EPYC, Intel Xeon)."]}